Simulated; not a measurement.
{"step": "RhH(PF3)2* → Rh(PF3)2* + H*", "face": "MnP-type RhSi(011)", "about": "Part of a network of reactions for the thermal atomic layer deposition of RhSi on itself. The slab was cut from the crystal at rev-vdW-DF2's lattice (a = 5.570, b = 3.107, c = 6.393 Å), and is 7.0 Å thick, with its lowest 50% of atoms held and Si outermost. In rev-vdW-DF2 it had the lowest surface energy of 38 endings of 9 low-index faces that aren't polar, each in its smallest cell, at chemical potentials midway between those of the film's equilibria with its two neighbouring solids. In rev-vdW-DF2's tests of this slab with Cl, CO and an adatom, a finer k-mesh than the energies' moved an energy of adsorption by up to 0.02 eV (1.2%), and more held layers by 0.05 eV (3.8%), where the percentages are of those energies' mean size. The film is taken to be this form of the crystal, though it may grow in another, or be amorphous.", "method": "Plane-wave PAW DFT in our DFT code. rev-vdW-DF2 made the structures and vibrations, from starts that learned potentials proposed, and r²SCAN+rVV10, optB88-vdW and RPBE are single points on those structures. optB88-vdW is close kin to rev-vdW-DF2, so their agreement shows little, and RPBE has no dispersion, so it binds large fragments too weakly. A star marks what is adsorbed. Each fragment is alone in its cell on a clean face, where a film that grows is crowded and rough. Energies are electronic, with no zero-point energy unless they say so. The slab is Rh48Si48, with its lowest 48 atoms held, in a cell of 1.58 nm² by 25 Å, with a dipole correction. Its k-mesh is 2×2 shifted for structures and 2×2 shifted for energies, which are extrapolated from a Gaussian smearing of 0.2 eV. Each energy had a search for lower electronic states. rev-vdW-DF2's also tested for a magnet, and the other methods have spin only where it found one. Wavenumbers are with the slab held still, so by the reduced mass the stretch of a bond to one of its atoms is too low, by up to about half where that atom is much the lighter. Reactants and products are each at their lowest found, and apart, from runs that aren't among those timed here. Atoms count as bonded within 1.22 times the sum of their covalent radii plus 0.1 Å, and hollows of different stacking aren't told apart.", "search": "The learned potential PET-MAD began 18 scans and 40 guesses with the bonds half made, and refined the lowest, which it also tried at 24 other places. Another learned potential climbed from 32 copies of the lowest tops. DFT tried 4 of the lowest paths, and a lower one may exist. Moves between sites and conformers are taken to be faster than the step. One calculator jumped between all these structures, which is the likely cause of any warning on its trajectory's energy.", "known_errors": ["Against 15 barriers of small molecules on Ru, Rh, Ir and NiAl, derived from measurements (three are those of functionals that match molecular beams, one of them RPBE), the mean absolute error was 0.41 eV (46% of the mean size) in rev-vdW-DF2, 0.50 (55%) in r²SCAN+rVV10, 0.35 (39%) in optB88-vdW and 0.16 (18%) in RPBE. On average rev-vdW-DF2 put the 7 from the gas 0.56 eV (77%) too low, the 5 splittings on the surface 0.29 eV (31%) too low and the 3 recombinations 0.28 eV (22%) too high. In rev-vdW-DF2, 29 differences between them of over 0.2 eV (0.87 on average) were 58% off, and 86% had the right sign. So rev-vdW-DF2 missed our pass mark (0.2 eV and 25%, with differences under 50% off and 85% right in sign). RPBE met it. Trends between faces are barely tested. No measured case had a halogen, a precursor or a large ligand, or was on Mo or a silicide.", "In all 26 whole reactions that were checked against tabulated enthalpies (of metal halides, carbonyls and RuO₄), all four methods put the way from the gaseous precursor to the film too far uphill, by a mean 1.6 to 1.9 eV a molecule (47% to 57% of the mean size). Their spread doesn't show this error, and how it's shared among the steps is unknown.", "A random 162 steps were searched again on PET-MAD alone, about three times as hard and from another seed. In rev-vdW-DF2 its top was over 0.1 eV lower (about 14% of a typical barrier) in 24, and that much higher in 11. Only 10 of the lower ones were converged saddles that lead to the products, and those were at most 0.5 eV lower.", "As a test of the program alone, VASP made r²SCAN+rVV10 single points on the same structures for 1099 steps of smaller fragments without spin. Its barriers differed from our DFT code's by a mean 0.004 eV (0.6% of their mean size), and by at most 0.03."], "outcome": "The top is a saddle that was converged on DFT's forces, with a negative curvature along its mode. DFT relaxations from its two sides gave the structures before and after it. Those could stop at 0.05 eV/Å, so either may be a shelf and no true minimum.", "top_above_the_reactants_eV": {"rev-vdW-DF2": 0.39, "r²SCAN+rVV10": 0.47, "optB88-vdW": 0.42, "RPBE": 0.38, "range": "0.09 eV, 22% of their mean size (0.08 eV without RPBE)"}, "reaction_energy_eV": {"rev-vdW-DF2": -0.14, "r²SCAN+rVV10": -0.12, "optB88-vdW": -0.17, "RPBE": 0.12, "range": "0.29 eV, 211% of their mean size (0.05 eV without RPBE)", "signs": "differ, but only by RPBE's"}, "rates": {"about": "By transition-state theory, at kT/h over the highest in free energy of the top and the two sides, with no tunnelling, diffusion or count of equivalent paths. Where two fragments meet, a constant is per site, and is to be multiplied by both coverages. The adsorbate's atoms vibrate harmonically on a rigid slab, with imaginary modes and those under 50 cm⁻¹ raised to that, which understates the entropy of what is loosely bound.", "°C": [200, 300, 400], "forward": {"rev-vdW-DF2_zero_point_change_to_the_top_eV": -0.06, "rev-vdW-DF2_prefactor_over_the_top_at_300_°C_per_s": "1.3e+13", "log10_rate_constant_per_s": {"rev-vdW-DF2": [9.5, 10.2, 10.7], "r²SCAN+rVV10": [8.6, 9.5, 10.1], "optB88-vdW": [9.2, 10.0, 10.5], "RPBE": [9.6, 10.3, 10.8], "range": [1.0, 0.8, 0.7], "range_without_RPBE": [0.9, 0.7, 0.6]}}, "backward": {"rev-vdW-DF2_zero_point_change_to_the_top_eV": -0.07, "rev-vdW-DF2_prefactor_over_the_top_at_300_°C_per_s": "1.7e+13", "log10_rate_constant_per_s": {"rev-vdW-DF2": [8.3, 9.2, 9.8], "r²SCAN+rVV10": [7.7, 8.7, 9.4], "optB88-vdW": [7.6, 8.7, 9.4], "RPBE": [11.2, 11.6, 11.9], "range": [3.6, 2.9, 2.5], "range_without_RPBE": [0.7, 0.5, 0.4]}}}, "in_rev-vdW-DF2": {"apart": {"RhH(PF3)2*": "Rh to 2 Rh and 2 Si; H to 1 Si", "Rh(PF3)2*": "Rh to 4 Rh and 2 Si", "H*": "H to 1 Si"}, "along_the_path": {"before": {"eV_against_the_top_on_the_structures_mesh": -0.05, "parting_Rh1–H10_Å": 1.85, "bonded": "Rh to 2 Rh and 2 Si; H to 1 Rh"}, "top": {"eV_against_the_top_on_the_structures_mesh": 0.0, "parting_Rh1–H10_Å": 2.26, "bonded": "Rh to 2 Rh and 2 Si; H to 1 Rh"}, "after": {"eV_against_the_top_on_the_structures_mesh": -0.03, "parting_Rh1–H10_Å": 2.7, "bonded": "Rh to 2 Rh and 2 Si; H to 2 Rh"}}, "at_the_top": {"bonds_to_the_slab_Å": {"Rh1–Si(s)": [2.37, 2.42], "Rh1–Rh(s)": [2.76, 2.91], "H10–Rh(s)": [1.69]}, "own_bonds_Å": {"Rh1–P3": 2.21, "F2–P3": 1.58, "P3–F4": 1.58, "P3–F5": 1.58, "Rh1–P7": 2.18, "F6–P7": 1.58, "P7–F8": 1.58, "P7–F9": 1.58}, "bader_charge_e": -0.46, "bader_charges_e": {"Rh1": -0.4, "F2": -0.81, "P3": 2.4, "F4": -0.79, "F5": -0.79, "F6": -0.79, "P7": 2.43, "F8": -0.8, "F9": -0.8}, "work_function_eV": {"clean": 4.84, "with_it": 5.12}, "d_band_centre_of_the_bonded_atoms_when_clean_eV": -2.06, "largest_move_of_a_slab_atom_Å": 0.22, "wavenumbers_cm-1": "434i 18 22 28 31 34 56 74 113 130 171 178 200 216 258 286 338 343 348 363 480 493 532 791 811 816 818 827 844 1515", "structure_Å": "Rh1 0.00 0.00 1.67; F2 1.31 -2.92 2.64; P3 0.49 -1.64 3.07; F4 1.36 -1.26 4.34; F5 -0.68 -2.37 3.84; F6 -1.08 1.10 4.55; P7 -1.25 1.22 2.98; F8 -2.80 0.93 2.91; F9 -1.34 2.80 2.90; H10 1.69 -0.99 0.54; Rh(s) 1.02 -0.35 -0.87; Rh(s) -1.65 0.62 -0.64; Si(s) -1.03 -1.54 0.19; Si(s) 0.35 1.84 0.13"}}, "run_times": ["a search for a fragment's poses with the learned potential PET-MAD (106 atoms): 798 s on 16 vCPUs (AMD EPYC).", "a search for a step's saddles with the learned potential PET-MAD (106 atoms): 1,207 s on 16 vCPUs (Intel Xeon).", "rev-vdW-DF2 search for a saddle and its ends in our DFT code, with the learned potential PET-MAD choosing the steps, 2 runs (106 atoms): 790 to 5,187 s each on 16 vCPUs (Intel Xeon).", "rev-vdW-DF2 relaxation of a slab in our DFT code (96 atoms): 34 s on 16 vCPUs (AMD EPYC).", "rev-vdW-DF2 single point on a slab in our DFT code, with a search for lower electronic states, 3 runs (96 to 106 atoms): 30 to 291 s each on 16 vCPUs (AMD EPYC).", "r²SCAN+rVV10 single point on a slab in our DFT code, with a search for lower electronic states, 2 runs (96 to 106 atoms): 138 to 164 s each on 16 vCPUs (AMD EPYC).", "optB88-vdW single point on a slab in our DFT code, with a search for lower electronic states, 2 runs (96 to 106 atoms): 26 to 154 s each on 16 vCPUs (AMD EPYC, Intel Xeon).", "RPBE single point on a slab in our DFT code, with a search for lower electronic states, 2 runs (96 to 106 atoms): 19 to 37 s each on 16 vCPUs (AMD EPYC, Intel Xeon).", "searches for saddles and their ends with a learned potential, and not DFT (106 atoms): 20 s on one shared H100.", "rev-vdW-DF2 force constants of an adsorbate by finite differences in our DFT code, 2 runs (106 atoms): 915 to 2,869 s each on 16 vCPUs (Intel Xeon)."]}